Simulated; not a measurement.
{"formula": "C2H3CuN4", "space_group": "P2_1/c", "property": "Seebeck coefficient against doping and temperature", "of": {"carriers": "holes"}, "method": {"name": "Boltzmann equation at a constant relaxation time, on HSE06's bands with spin–orbit coupling, as our own script fitted them to its levels and r²SCAN's", "program": "The DFT code and BoltzTraP2 26.3.1", "known_error": "In our only tests with gaps over 1 eV in r²SCAN, on three oxides and TiCoSb, whose gaps reach 2.2 eV, it fell short of all 14 measured coefficients, typically by a third. Our checks add no k-points between the lines that a note describes, so a value can occasionally be off by several times what they show, above all where many bands cross near an edge, as in a supercell."}, "notes": ["Each mass is that of one parabolic band with as many holes and the same conductivity or Seebeck coefficient.", "While one sign of carrier conducts, the coefficient depends on how the relaxation time changes with energy, and not on its length. The second set of values has scattering in proportion to the density of states, which in doped crystals missed measurements by more, nearly always falling short, and sometimes had the wrong sign.", "The highest power factor is sought among the dopings of 10¹⁷ to 10²¹ per cm³ that give the coefficient the carriers' own sign, and leave the Fermi level within 0.5 eV of the gap.", "Doping only moves the Fermi level in the static crystal's bands, which is crude at 10²¹ per cm³. Phonon drag and polarons are left out, and whether the crystal can be so doped or so heated isn't calculated.", "The remaining notes are on the crystal's structure and ground state.", "The gap in r²SCAN+rVV10 is typically 20 to 30% too narrow, by our tests."], "caution": "Some of these results are doubtful; see the notes after them.", "values": {"net_doping_per_cm3": [1e+18, 1e+19, 1e+20, 1e+21], "seebeck_coefficient_microvolt_per_K": {"300 K": [715, 516, 318, 123], "600 K": [760, 562, 363, 161], "900 K": [783, 585, 386, 184]}, "seebeck_coefficient_with_scattering_by_density_of_states_microvolt_per_K": {"300 K": [703, 505, 307, 112], "600 K": [745, 547, 348, 144], "900 K": [767, 569, 370, 166]}, "seebeck_coefficient_by_axis_microvolt_per_K": {"best conducting": {"300 K": [715, 517, 319, 124], "600 K": [760, 562, 363, 160], "900 K": [782, 584, 385, 183]}, "second": {"300 K": [714, 516, 318, 122], "600 K": [760, 561, 362, 160], "900 K": [783, 584, 385, 184]}, "third": {"300 K": [null, null, null, null], "600 K": [null, null, null, null], "900 K": [null, null, null, null]}}, "conductivity_over_relaxation_time_1e18_per_ohm_m_s": {"300 K": [0.0095, 0.095, 0.95, 8.9], "600 K": [0.0076, 0.076, 0.76, 6.9], "900 K": [0.0056, 0.056, 0.56, 5.0]}, "conductivity_over_relaxation_time_by_axis_1e18_per_ohm_m_s": {"best conducting": {"300 K": [0.015, 0.15, 1.5, 14], "600 K": [0.012, 0.12, 1.2, 11], "900 K": [0.0086, 0.086, 0.85, 7.7]}, "second": {"300 K": [0.014, 0.14, 1.4, 13], "600 K": [0.011, 0.11, 1.1, 10], "900 K": [0.0082, 0.082, 0.81, 7.3]}, "third": {"300 K": [null, null, null, null], "600 K": [null, null, null, null], "900 K": [null, null, null, null]}}, "fermi_level_below_the_valence_band_top_eV": {"300 K": [-0.16, -0.1, -0.04, 0.04], "600 K": [-0.37, -0.25, -0.13, 0.01], "900 K": [-0.59, -0.41, -0.23, -0.04]}, "conductivity_mass_in_electron_masses": {"300 K": [3.0, 3.0, 3.0, 3.2], "600 K": [3.7, 3.7, 3.7, 4.1], "900 K": [5.0, 5.0, 5.0, 5.6]}, "seebeck_mass_in_electron_masses": {"300 K": [5.6, 5.5, 5.5, 4.7], "600 K": [3.9, 3.9, 3.9, 3.4], "900 K": [3.1, 3.1, 3.1, 2.8]}, "highest_power_factor_over_relaxation_time_1e10_W_per_m_K2_s": {"300 K": 15, "600 K": 19, "900 K": 17}, "doping_at_that_power_factor_per_cm3": {"300 K": 5e+20, "600 K": 7e+20, "900 K": 9e+20}, "seebeck_coefficient_at_that_power_factor_microvolt_per_K": {"300 K": 174, "600 K": 192, "900 K": 198}, "gap_of_these_bands_eV": 3.82}, "structure": {"cell": {"a": 3.427, "b": 10.279, "c": 10.35, "beta": 97.38}, "sites": [["Cu", "4e", 0.1331, 0.1153, 0.3918], ["C", "4e", 0.0484, 0.1209, 0.7762], ["C", "4e", 0.2535, 0.2462, 0.1451], ["N", "4e", 0.0335, 0.0582, 0.6642], ["N", "4e", 0.1651, 0.1457, 0.5772], ["N", "4e", 0.1814, 0.2445, 0.7701], ["N", "4e", 0.3865, 0.134, 0.0929], ["H", "4e", 0.0371, 0.5771, 0.6368], ["H", "4e", 0.472, 0.6529, 0.4853], ["H", "4e", 0.4399, 0.5819, 0.3387]], "relaxed_in": "r²SCAN+rVV10", "starting_structure": "a measured one from the Crystallography Open Database"}, "ground_state": {"method": "r²SCAN+rVV10", "program": "dft", "energy_above_hull_meV_per_atom": 147, "magnetic_order": "none"}, "notes_on_the_results": {"notes": ["The bands are r²SCAN's, corrected by a fit to HSE06's own levels at 49 k-points. Near the edges the fit misses a point that is left out of it by about 8 meV, on average.", "The bands have a gap of 3.82 eV, against a gap of 2.39 eV in r²SCAN with spin–orbit coupling.", "Within 0.3 eV of their top, the valence bands have maxima at Γ (one valley) and at the zone-boundary point k = (0.5, 0.5, −0.5) (one valley, 0.28 eV lower). Here k is in the reciprocal axes of the conventional cell. Valleys with a barrier of under 15 meV between them count as one. Where two bands cross, the interpolation can make the crossing look like a valley.", "The sums count the calculated bands' states within 1.2 eV of the band edges, with BoltzTraP2's limit on the Fermi function's argument (fd._FD_XMAX) set to 60. For the second set, our script finds the mean squared velocity at each energy in bins of 0.005 meV, on up to eight randomly shifted k-meshes.", "BoltzTraP2 interpolated the bands from 1,296 k-points that symmetry leaves distinct, and misses further points near the edges by about 1 meV. The crystal's lattice planes lie up to 10.3 Å apart, so each k-point near a band edge was put on a line of 16 across the zone, at right angles to those planes. As a check, the sums were repeated with lines of half as many, and with a Fourier series that is smoother from one line to the next, each time with other random shifts. That changes the given tables of Seebeck coefficients and conductivities by 4% or less, with a coefficient's size taken as at least 86 μV/K and at most 500. The values along an axis are null wherever it conducts under 2% as well as the best, since the fit's errors of a few meV can exceed the bands' own dispersion along it.", "The values without an axis are for grains of all orientations side by side. In so low a symmetry the axes are the conductivity's principal ones, which are found anew at each doping and temperature. It can conduct under 5% as well along the third as it does at best, so the coefficient there is of little use.", "The remaining notes are on the crystal's structure and ground state.", "Its volume ends 7% smaller than in the measured structure from which it began. The calculation leaves out thermal and zero-point expansion."]}, "run_times": {"this_property": ["r²SCAN single point (40 atoms, 28 k-points): 16 s on 4 vCPUs (AMD EPYC).", "r²SCAN single point (40 atoms, 108 k-points): 14 s on 16 vCPUs (AMD EPYC).", "r²SCAN single point with band energies, 4 runs (40 atoms, 28 k-points): from 9 s (bands at 15 k-points) to 16 s (bands at 72 k-points) on 16 vCPUs (AMD EPYC), summing to 46 s.", "r²SCAN+SOC single point with band energies, 8 runs (40 atoms, 28 k-points): from 16 s (bands at 28 k-points) to 85 s (bands at 68 k-points) on 16 vCPUs, summing to 4.9 min.", "Gaussian-process model of a hybrid's correction to the bands, 4 runs: 1 to 3 s each on 4 vCPUs (AMD EPYC), summing to 7 s.", "HSE06+SOC single point with band energies, 6 runs (40 atoms, 12 k-points, light settings): from 58 s (bands at 6 k-points) to 2.2 min (bands at 9 k-points) on 32 vCPUs, summing to 10 min.", "r²SCAN+SOC single point with band energies, 14 runs (40 atoms, 28 k-points): from 52 s to 3.3 min (both of those: bands at 72 k-points) on 16 vCPUs (Intel Xeon), summing to 30 min.", "BoltzTraP2, band interpolation and Boltzmann transport, 3 runs (40 atoms, 24 bands): from 54 s to 83 s (both of those: 1,296 irreducible k-points) on 4 vCPUs (AMD EPYC), summing to 3.3 min.", "BoltzTraP2, band interpolation and search for valleys (40 atoms, 24 bands, 293 irreducible k-points): 8 s on 4 vCPUs (AMD EPYC).", "Together these used 16 vCPU-hours."]}}